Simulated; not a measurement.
{"formula": "CrNiRh4Ga2", "space_group": "P4/mmm", "property": "relaxed structure and formation energy", "method": {"name": "r²SCAN", "program": "dft", "known_error": "On magnetic metals in our tests, it missed measured formation enthalpies by 0.08 eV per atom and volumes by 2% on average. Its competing phases and elements may have used any of our builds. Put on one zero, their energies agreed within 0.13 meV per atom in nine of ten, but about one magnetic run in fifty ended in another state."}, "notes": ["A learned potential took the relaxation's first steps, and DFT finished it. No distortion of lower symmetry was looked for, except any that an order of spins or orbitals brings, so the crystal may be unstable against one.", "The hull is built from a list of measured and predicted phases of these elements, in the same method. Most of those were relaxed by a learned potential and then loosely by DFT, which in a few left the potential's cell as it was.", "In our tests the cohesive energies of 22 transition metals missed by 0.4 eV per atom on average, and a compound carries its elements' errors in proportion.", "The states at the Fermi level are averaged over about 0.1 eV.", "A label such as Ga1 counts that element's sites, in the structure's order.", "Our list of phases has no other structure of this formula, so none was compared.", "r²SCAN puts the magnetic metals Cr, Fe and Co too low in energy beside many of their compounds, so one that has been made can seem unstable, most of all where that element is among its competing phases. In our tests, the formation energies of CoSb, Co₂P, Zr₂Co, HfCo₂, FeGe, FeSi and Cr₃Si lay about 0.1 to 0.2 eV per atom above measured ones, but those of Pt's alloys with Cr or Fe (CrPt₃, FePt, FePt₃ and Fe₃Pt) lay about as far below.", "r²SCAN can give a metal moments that are too large, or that the real one lacks, and can choose the wrong order."], "caution": "Some of these results are doubtful; see the notes after them.", "structure": {"cell": {"a": 4.216, "c": 5.974}, "sites": [["Cr", "1a", 0, 0, 0], ["Ni", "1d", 0.5, 0.5, 0.5], ["Rh", "4i", 0, 0.5, 0.2513], ["Ga", "1b", 0, 0, 0.5], ["Ga", "1c", 0.5, 0.5, 0]], "relaxed_in": "r²SCAN", "before_relaxation": {"source": "a calculated one from the Open Quantum Materials Database", "space_group": "P4/mmm", "cell": {"a": 4.253, "c": 6.016}, "sites": [["Cr", "1a", 0, 0, 0], ["Ni", "1d", 0.5, 0.5, 0.5], ["Rh", "4i", 0, 0.5, 0.2502], ["Ga", "1b", 0, 0, 0.5], ["Ga", "1c", 0.5, 0.5, 0]]}}, "values": {"formation_energy_eV_per_atom": -0.453, "energy_above_hull_meV_per_atom": 2, "cohesive_energy_eV_per_atom": 4.9, "band_gap_eV": 0.0, "states_at_fermi_level_per_eV_per_atom": 0.63, "unenhanced_sommerfeld_coefficient_mJ_per_K2_per_mol_of_atoms": 1.49, "density_g_per_cm3": 10.35, "volume_Å3_per_atom": 13.27, "magnetic_order": "ferromagnetic", "kind_of_order_is_decided_in_this_method": false, "net_moment_μB_per_formula_unit": 4.71, "dimensions_of_bonding": 3, "is_polar": false, "nearest_neighbours_Å": {"Ni–Rh": 2.58, "Rh–Ga": 2.58, "Cr–Rh": 2.59}, "neighbours": {"Cr": "8 Rh at 2.59 Å and 6 Ga (4 at 2.98 and 2 at 2.99 Å)", "Ni": "8 Rh at 2.58 Å and 6 Ga (4 at 2.98 and 2 at 2.99 Å)", "Rh": "2 Ni at 2.58 Å, 4 Ga (2 at 2.58 and 2 at 2.59 Å), 2 Cr at 2.59 Å and 6 Rh (1 at 2.97, 4 at 2.98 and 1 at 3.00 Å)", "Ga1": "8 Rh at 2.58 Å, 4 Ni at 2.98 Å and 2 Cr at 2.99 Å", "Ga2": "8 Rh at 2.59 Å, 4 Cr at 2.98 Å and 2 Ni at 2.99 Å"}, "lowest_mixture_of_other_formulas": [{"formula": "NiRh3Ga2", "space_group": "P-3m1", "share_of_atoms": 0.45, "formation_energy_eV_per_atom": -0.539, "structure_is_by_analogy": true}, {"formula": "Rh2CrGa", "space_group": "Fm-3m", "share_of_atoms": 0.4, "formation_energy_eV_per_atom": -0.492, "structure_is_from": "the Materials Project"}, {"formula": "CrRh3", "space_group": "Pm-3m", "share_of_atoms": 0.1, "formation_energy_eV_per_atom": -0.155, "structure_is_from": "the Materials Project"}, {"formula": "Ni", "share_of_atoms": 0.05}], "energy_above_that_mixture_meV_per_atom": 2}, "notes_on_the_results": {"notes": ["Opposed spins lay about as low or lower in the rougher runs, and that order may not have been relaxed in the structure by which parallel spins then gained, so the kind of order isn't decided.", "The formation energy is relative to antiferromagnetic bcc Cr, ferromagnetic fcc Ni, fcc Rh and α-Ga."]}, "run_times": {"relaxation_and_ground_state": ["The learned potential PET-OMat, first guess at the structure, which DFT may not use (8 atoms): 10 s on 4 vCPUs (AMD EPYC).", "r²SCAN single point (8 atoms, 96 k-points, spin-polarised): 18 s on 4 vCPUs (AMD EPYC).", "r²SCAN single point (16 atoms, 144 k-points, spin-polarised, light settings): 17 s on 16 vCPUs (AMD EPYC).", "r²SCAN relaxation, 4 runs (spin-polarised): from 13 s (8 atoms, 384 k-points, 6 steps) to 3.6 min (32 atoms, 100 k-points, 7 steps) on 16 vCPUs (AMD EPYC), summing to 5.8 min.", "r²SCAN single point, 11 runs: from 8 s (8 atoms, 294 k-points, light settings) to 38 s (16 atoms, 144 k-points, spin-polarised, light settings) on 4 vCPUs (AMD EPYC), summing to 3.6 min.", "r²SCAN single point, 9 runs (spin-polarised): from 14 s (16 atoms, 144 k-points, light settings) to 2.6 min (32 atoms, 216 k-points) on 16 vCPUs (AMD EPYC), summing to 8.4 min.", "r²SCAN single point with band energies (8 atoms, 810 k-points, bands at 570 k-points, spin-polarised): 38 s on 16 vCPUs (AMD EPYC).", "Together these used 4.3 vCPU-hours."]}}